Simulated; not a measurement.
{"formula": "Cu5Al2Si", "space_group": "Pbam", "property": "optical response and colour of a metal", "method": {"name": "r²SCAN", "program": "dft", "known_error": "In our tests on 21 metals, its reflectance near 633 nm missed the measured one by 4 percentage points in the median, but by 19 to 28 in copper, TiN and AuAl₂, and in an earlier test by 38 in VN."}, "notes": ["The spectrum is that of independent particles, without local fields or spin–orbit coupling. The free electrons' damping isn't calculated, but taken as 0.1 eV. The transitions between bands are smeared by 0.1 eV, and their lifetimes, which would smooth peaks and dips, are left out.", "A reflectance is a flat surface's at normal incidence, and the colour is that of its mirror reflection in daylight. They and ε are means over polarisations. The film is free-standing and has that mean ε, and the sunlight is AM1.5G. The sphere is far smaller than the wavelength, and a value for a range is a mean over photon energy.", "r²SCAN puts the filled d bands of Cu too high, so any transitions from them begin too low, in a true metal by some tenths of an eV.", "The lowest plasmon is taken as the first energy at which ε₁ rises through zero with an ε₂ under 2, or under 5 if that zero is sharp. The strongest peak of energy loss can lie far higher. Over 8 eV ε₁ often grazes zero, so the plasmon can be many eV wide, and another zero could have counted. Its energy hasn't been tested against measurement."], "values": {"unscreened_plasma_energy_of_free_electrons_eV": 6.18, "least_unscreened_plasma_energy_over_polarisations_eV": 5.77, "polarisation_of_plasmon_and_onset": "along a", "lowest_plasmon_eV": 17.74, "interband_onset_eV": null, "reflectance_percent": {"450 nm": 65, "550 nm": 66, "633 nm": 67, "650 nm": 68}, "permittivity_at_633_nm": {"ε1": -12, "ε2": 21}, "interband_ε2": {"0.5 eV": 58, "0.75 eV": 58, "1 eV": 45, "1.25 eV": 39, "1.5 eV": 30, "2 eV": 21, "3 eV": 11, "5 eV": 7.8}, "plasmonic_quality_−ε1/ε2_at_633_nm": 0.55, "colour_CIELAB": {"L*": 85, "a*": -1, "b*": 0, "C*": 1}, "sunlight_absorbed_by_an_opaque_piece_percent": 29, "daylight_through_a_10_nm_film_percent": 19, "width_of_hyperbolic_range_eV": 0.0, "absorption_of_a_small_sphere_in_water_um2_per_um3": {"400 to 700 nm": 14, "700 to 1350 nm": 3.3}, "mean_interband_ε2_from_800_to_2500_nm": 45}, "structure": {"cell": {"a": 5.196, "b": 10.288, "c": 3.683}, "sites": [["Cu", "2a", 0, 0, 0], ["Cu", "4g", 0.0098, 0.2571, 0], ["Cu", "4h", 0.2366, 0.6185, 0.5], ["Al", "4h", 0.2288, 0.8661, 0.5], ["Si", "2c", 0, 0.5, 0]], "relaxed_in": "r²SCAN", "starting_structure": "a calculated one from the Alexandria database"}, "ground_state": {"method": "r²SCAN", "program": "dft", "energy_above_hull_meV_per_atom": 77, "magnetic_order": "none"}, "notes_on_the_results": {"notes": ["The free electrons' plasma energy is 6.18 eV (6.4 along a, 5.8 along b and 6.3 along c). The plasmon is given for light polarised along a, where the crystal conducts best. With the transitions between bands, the lowest plasmon lies at 17.74 eV, where that polarisation's ε₁ rises through zero and ε₂, with the free electrons' part, is 0.57.", "For light polarised along a, the ε₂ of the transitions between bands is already over 1 at 0.3 eV, the lowest energy that is looked at, so no onset is given. A clear window, in which it stays under 1 just above the plasmon, is looked for only where the plasmon lies under 5 eV.", "At 633 nm, by axis, ε is −12 + 19i along a, −16 + 25i along b and −6.6 + 20i along c. Depending on the polarisation, it reflects 68% along a, 71% along b and 61% along c, a contrast of 10 points.", "The absorption of a small sphere of it in water has no strong, clear peak between 0.5 and 5 eV, but rises to 66 μm² per μm³ by 5 eV. The sphere's plasmon needs ε₁ near −3.5 and a small ε₂."]}, "run_times": {"this_property": ["r²SCAN single point with independent-particle optics (16 atoms, 288 k-points, 144-point k-mesh for the optics, 169 bands, k·p interpolation between the k-points): 3.0 min on 4 vCPUs (Intel Xeon)."]}}